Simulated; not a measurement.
{"formula": "NbW5", "space_group": "Cmmm", "property": "electron–phonon coupling and superconductivity", "method": {"name": "Harmonic phonons and their coupling to the electrons by linear response in r²SCAN, without spin–orbit coupling, and then the isotropic Eliashberg equations, with an assumed μ* of 0.13, the conventional value (arXiv:cond-mat/9604124), which we take at the phonons' root mean square energy", "program": "dft", "known_error": "In our tests on 39 superconductors it gave 0.3 to 5.5 times the measured transition temperature, and typically 1.3 times, on 20 its λ was typically 1.5 times the value inferred from experiment, and a few metals that hardly superconduct, or don't, got transitions of up to 12 K."}, "notes": ["The mesh of phonons stands for a supercell 14 Å wide. The electrons' smearing of 0.4 eV, with which the phonons were calculated, can hide a weak charge-density wave. For the sums over the Fermi surface, the phonons and their coupling were interpolated onto a much denser mesh.", "Spin–orbit coupling is left out, which may matter with W.", "A transition temperature of zero means that none was found down to 0.1 K."], "caution": "Some of these results are doubtful; see the notes after them.", "values": {"electron_phonon_coupling_lambda": 0.2, "lambda_by_the_element_that_moves": {"Nb": 0.03, "W": 0.17}, "three_lowest_branches_share_of_lambda_percent": 18, "most_strongly_coupled_share_of_the_zone_that_gives_half_of_lambda_percent": 36, "superconducting_temperature_K": 0.0, "superconducting_temperature_at_other_mu_star_K": {"0.10": 0, "0.16": 0}, "superconducting_temperature_anisotropic_K": 0.0, "sommerfeld_coefficient_with_phonon_enhancement_mJ_per_K2_per_mol_of_formula_units": 6.2, "states_of_both_spins_at_fermi_level_per_eV_per_atom": 0.36, "plasma_energy_eV": 6.9, "root_mean_square_fermi_speed_1e6_m_per_s": 0.89, "coupling_weighted_logarithmic_mean_phonon_energy_meV": 20, "coupling_weighted_root_mean_square_phonon_energy_meV": 22, "lambda_times_mean_square_phonon_energy_meV2": 95, "phonon_energy_below_which_half_of_lambda_lies_meV": 20, "highest_phonon_energy_meV": 33}, "structure": {"cell": {"a": 4.507, "b": 9.567, "c": 4.507}, "sites": [["Nb", "2a", 0, 0, 0], ["W", "2c", 0.5, 0, 0.5], ["W", "4i", 0, 0.3316, 0], ["W", "4j", 0, 0.1678, 0.5]], "relaxed_in": "r²SCAN", "starting_structure": "a calculated one from the Alexandria database"}, "ground_state": {"method": "r²SCAN", "program": "dft", "energy_above_hull_meV_per_atom": 0, "magnetic_order": "none"}, "notes_on_the_results": {"notes": ["With an eighth of the points on the mesh for the Fermi surface, λ comes out 1% higher. The full mesh's density of states is within 3% of the converged one. The phonons' own mesh wasn't refined. The phonons were calculated directly at none of the wavevectors that would double the primitive cell, so an instability there could be missed."]}, "run_times": {"this_property": ["r²SCAN single point, 2 runs (6 atoms): 6 s (96 k-points) and 21 s (972 k-points) on 4 vCPUs (Intel Xeon).", "r²SCAN relaxation (6 atoms, 420 k-points, 4 steps): 18 s on 4 vCPUs (Intel Xeon).", "r²SCAN DFPT electron–phonon coupling with its ground state, Boltzmann resistivity and Eliashberg equations (6 atoms, 6×6×6 k-mesh, 3×3×3 q-mesh, 18×18×18 fine k- and q-mesh): 11 min on 60 vCPUs (Intel Xeon).", "Together these used 11 vCPU-hours."]}}